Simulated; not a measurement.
{"material": "amorphous La₅₉Ta₃₁Zr₅Te₅ oxide", "nominal_atomic_percent": {"La": 20.63, "O": 65.03, "Ta": 10.84, "Te": 1.75, "Zr": 1.75}, "how_its_cells_were_made": "The learned potential PET-MAD-S 1.6 cooled 6 melts of about 102 atoms (starting temperature 4100 to 4500 K) at 90 to 99 K/ps, with its pressure corrected to DFT's, to 45% of their starting temperature, and then to 300 K in a few ps. VASP, in r²SCAN+rVV10 without spin, then relaxed each glass's atoms and volume at 0 K. Springs kept the hot anions from pairing. So fast a quench leaves more disorder than a real glass has, and the composition may really crystallise or unmix.", "cell": "Number 1 of 6. One cell's values scatter about the glass's.", "atoms_in_the_cell": {"La": 21, "O": 67, "Ta": 11, "Te": 2, "Zr": 2}, "structure": {"method": "A learned potential's quench, last relaxed in r²SCAN+rVV10 by our DFT code.", "cubic_cell_side_angstrom": 11.692, "positions_angstrom": {"La": [[5.74, 5.36, 3.91], [4.4, 5.84, 8.47], [9.96, 5.1, 5.18], [1.79, 4.43, 10.96], [3.08, 1.93, 1.98], [2.4, 5.68, 2.64], [2.06, 10.56, 4.11], [1.7, 9.14, 7.97], [8.01, 4.0, 9.69], [10.11, 1.46, 11.52], [10.86, 2.87, 7.92], [4.22, 8.57, 11.26], [10.4, 6.66, 8.51], [2.87, 2.87, 5.79], [9.05, 11.28, 8.46], [5.35, 0.16, 4.94], [7.14, 7.85, 6.67], [4.55, 2.18, 9.25], [11.12, 7.55, 2.52], [8.66, 5.16, 1.15], [9.64, 11.63, 3.45]], "O": [[0.13, 5.88, 10.13], [8.65, 6.24, 10.44], [0.52, 2.64, 9.94], [1.03, 1.93, 6.77], [2.9, 1.98, 11.05], [9.25, 10.96, 10.75], [6.22, 3.52, 7.98], [5.83, 8.72, 8.99], [0.0, 0.36, 8.69], [10.56, 4.89, 2.71], [4.38, 9.95, 4.03], [5.49, 3.07, 5.3], [7.5, 3.87, 2.97], [7.5, 8.58, 11.53], [7.54, 1.11, 4.12], [1.75, 3.21, 3.69], [5.42, 8.96, 1.5], [9.32, 4.57, 7.69], [0.04, 8.4, 9.4], [6.44, 6.32, 1.74], [9.36, 7.23, 6.07], [6.65, 11.4, 8.92], [4.7, 0.54, 7.3], [0.13, 7.83, 6.59], [1.13, 9.11, 2.51], [3.67, 6.44, 0.78], [0.01, 0.06, 4.64], [2.5, 6.88, 7.54], [5.1, 6.87, 6.08], [0.65, 0.26, 11.25], [1.92, 9.23, 11.39], [2.58, 7.07, 10.15], [8.06, 9.93, 2.2], [10.88, 3.14, 4.7], [10.5, 9.3, 4.14], [4.11, 7.05, 3.49], [0.54, 6.38, 4.29], [10.05, 0.99, 6.69], [3.67, 10.31, 9.23], [6.71, 4.1, 0.08], [0.24, 5.11, 6.8], [1.82, 10.93, 6.52], [11.05, 8.62, 0.28], [9.1, 1.9, 9.28], [10.91, 1.78, 2.23], [6.6, 7.95, 4.03], [5.66, 6.67, 10.76], [8.59, 8.4, 8.73], [4.44, 4.3, 2.05], [2.05, 11.6, 1.95], [4.26, 4.39, 10.61], [9.57, 3.67, 11.41], [2.83, 5.23, 5.25], [3.4, 3.61, 8.1], [0.93, 6.53, 0.9], [10.56, 10.89, 1.48], [11.03, 10.18, 7.15], [7.44, 4.97, 5.66], [8.58, 9.84, 6.19], [5.36, 9.65, 6.42], [6.81, 6.26, 8.46], [2.58, 8.32, 5.39], [8.86, 7.49, 1.85], [3.39, 1.01, 4.36], [5.39, 1.45, 2.32], [1.22, 3.72, 1.36], [8.31, 1.28, 1.45]], "Ta": [[0.16, 0.26, 6.51], [0.88, 7.55, 10.92], [4.37, 8.24, 4.88], [11.64, 3.3, 2.95], [5.15, 5.25, 0.43], [7.1, 2.06, 2.57], [6.98, 8.29, 2.18], [5.21, 10.5, 8.18], [7.33, 7.53, 9.9], [10.22, 8.95, 5.91], [1.46, 6.33, 6.03]], "Te": [[7.07, 3.24, 6.33], [1.52, 1.02, 9.78]], "Zr": [[9.23, 9.61, 0.45], [0.83, 10.37, 0.98]]}}, "density": {"method": "The volume that VASP's r²SCAN+rVV10 gave after the learned potential's quench.", "known_error": "It was 4% from the measured density (root mean square) in 45 oxide glasses and dense films.", "g_per_cm3": 6.67}, "thermal_conductivity": {"method": "Calculated by the harmonic theory of Allen and Feldman, in r²SCAN+rVV10 without spin, by our plane-wave PAW DFT code. That relaxed the cell's atoms again at its volume, to 0.003 eV/Å, and found its force constants by perturbation theory, at 500 eV and Γ. They were interpolated to 4×4×4 wavevectors, with the long-ranged forces of the Born charges. A mode's diffusivity sums its couplings to the others by the heat flux, and we gave that sum's delta function a Gaussian's standard deviation of 0.88 meV, which is four spacings of the lower half of the modes. The modes have Bose–Einstein statistics, and the structure is frozen at every temperature. Anharmonicity, the long free paths of sound waves, any electrons' heat and a film's interfaces are left out.", "known_error": "It usually reads low, and it failed its check on films. For about 55 bulk oxide glasses at room temperature, it gave a median 0.8 of the measured value, and 0.65 to 1.1 for eight in ten. About a quarter of those were measured as diffusivities, which we multiplied by our own heat capacities. For 19 oxide and nitride films the median was 0.8 too, but that range was 0.5 to 1.6, and it predicted the changes between one laboratory's films no better than assuming none. In–Zn and In–Ga–Zn oxides read 0.45 to 0.75, and no oxide of Hf or Zr could be checked. Other temperatures are nearly unchecked, and the cold values can be much lower still, as Si₃N₄'s was at 100 K.", "at_300_k_w_per_m_k": 0.651, "along_x_y_and_z_at_300_k_w_per_m_k": [0.659, 0.632, 0.661], "by_temperature_w_per_m_k": {"100 K": 0.362, "150 K": 0.476, "200 K": 0.557, "250 K": 0.612, "300 K": 0.651, "400 K": 0.699, "500 K": 0.725, "600 K": 0.74}}, "dielectric_response": {"method": "Perturbation theory in r²SCAN+rVV10 by our DFT code, on a shifted 2×2×2 mesh, with the ions' part from the harmonic modes at Γ. One soft mode can dominate that part in a cell.", "known_error": "These weren't themselves checked against measurements. In 356 oxide cells both constants were a median 2% above those of a method in VASP, whose static constant erred by about 25% against measured oxides. That one was 1.6 to 1.8 times too high for five of nine films with much La or Zr, and only 0.4 to 0.6 of the four highest measured constants, those of Nb₂O₅, SrTa₂O₆, LaLuO₃ and a bismuth borate.", "electronic_dielectric_constant": 4.15, "static_dielectric_constant": 21.5, "mean_born_charges_e": {"La": 4.21, "O": -2.47, "Ta": 5.44, "Te": 3.56, "Zr": 5.05}}, "run_times": ["r²SCAN+rVV10 relaxation, perturbation theory with a field and Allen–Feldman sums in our DFT code (103 atoms): 758 s on 16 vCPUs (AMD EPYC)."]}